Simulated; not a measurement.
{"formula": "Cu2SiSe3", "space_group": "Cmc2_1", "property": "band gap", "method": {"name": "HSE06, without phonons or spin–orbit coupling, but for the values that name the coupling", "program": "dft", "known_error": "In our tests on 80 compounds of Cu or Ag, HSE06 missed the measured gap by 0.35 eV on average, and was usually too narrow."}, "notes": ["HSE06's band edges were sought on its k-mesh, at points where the ground state's bands lie at or near their edges, and where its own levels pointed to a narrower gap. So a place that symmetry doesn't fix is usually taken from those bands, and is only rough.", "Coordinates of k are in the reciprocal axes of the conventional cell."], "values": {"band_gap_eV": 1.7, "gap_type": "indirect", "valence_top_at": "near k = (1, 0.26, 0)", "conduction_bottom_at": "Γ", "least_direct_gap_eV": 1.75, "least_direct_gap_at": "Γ", "band_gap_with_spin_orbit_eV": 1.69}, "structure": {"cell": {"a": 11.557, "b": 6.717, "c": 6.399}, "sites": [["Cu", "8b", 0.1627, 0.1639, 0], ["Si", "4a", 0, 0.3303, 0.4717], ["Se", "4a", 0, 0.3391, 0.8485], ["Se", "8b", 0.1639, 0.1739, 0.3731]], "relaxed_in": "r²SCAN", "starting_structure": "a calculated one from the Open Quantum Materials Database"}, "ground_state": {"method": "r²SCAN", "program": "dft", "energy_above_hull_meV_per_atom": 24, "band_gap_eV": 0.91, "magnetic_order": "none"}, "notes_on_the_results": {"notes": ["The gap with spin–orbit coupling is HSE06's, less the 0.01 eV that the coupling takes from the gap in r²SCAN on this structure."]}, "run_times": {"this_property": ["HSE06 single point with band energies (12 atoms, 64 k-points, bands at 3 k-points): 53 s on 16 vCPUs (AMD EPYC).", "r²SCAN+SOC single point with band energies (12 atoms, 72 k-points, with a search for the band edges over many further k-points): 62 s on 16 vCPUs (AMD EPYC).", "Together these used 31 vCPU-minutes.", "Of these, the runs added for a study of the band edges with spin–orbit coupling (methods run: r²SCAN+SOC) used 17 vCPU-minutes.", "A calculation may also rest on runs that weren't added for it."]}}